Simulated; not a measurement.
{"formula": "Y2(CO3)3", "space_group": "I2_13", "property": "point defect", "of": {"defect": "N on O's site", "site": ["O", "24c", 0.0032, 0.3723, 0.2694]}, "method": {"name": "r²SCAN supercell at one k-point, searched from several starting structures in PBEsol, relaxed in VASP, given its energies by single points in our DFT code, corrected for its size, and set against HSE06's band edges", "program": "VASP 6.6.1 for the supercells' structures, with our DFT code for their energies, our DFT code for the band edges and the permittivity, and pydefect 0.10.1 for the correction", "known_error": "Twenty-four acceptors' levels were 0.26 eV from measured ones on average, and mostly too deep; formation energies were 0.5 eV off for Schottky and Frenkel pairs, nearly all in halides, and a like calculation of neutral oxygen vacancies was 0.8 eV off. All those tests but the oxygen vacancies' had VASP's energies for the supercells, and not our DFT code's. The cells weren't relaxed again in our DFT code, which would usually change the energies only slightly. A capture's relaxation and emission peak are more sensitive to that."}, "notes": ["The remaining notes are on the crystal's structure and ground state.", "The gap in r²SCAN is typically 20 to 30% too narrow, by our tests."], "values": {"host_band_gap_eV": 7.73, "stable_charges": null, "transition_levels": [{"charges": "+3/+2", "above_valence_band_eV": null, "below_conduction_band_eV": null}, {"charges": "+2/+1", "above_valence_band_eV": null, "below_conduction_band_eV": null}, {"charges": "+1/0", "above_valence_band_eV": 2.48, "below_conduction_band_eV": 5.25}, {"charges": "0/-1", "above_valence_band_eV": 3.19, "below_conduction_band_eV": 4.53}], "formation_energy_with_fermi_level_at_valence_band_top_eV": {"+3": null, "+2": null, "+1": null, "0": 3.55, "-1": 6.75}, "formation_energy_with_fermi_level_in_mid_gap_eV": 2.88, "growth_for_these_energies": {"favours_the_defect": "most", "chemical_potentials_from_elements_at_0_K_eV": {"N": -1.03, "O": -2.33}, "in_equilibrium_with": ["elemental C", "N₂ gas at 1000 K and 1 bar", "solid Y₂O₂(CO₃) (structure by analogy)"]}, "unpaired_electrons": {"+3": null, "+2": null, "+1": null, "0": 1, "-1": 0}, "capture_of_a_carrier": {"charge_before": 0, "captures": "electron", "zero_phonon_line_eV": 4.53, "relaxation_energy_eV": null, "mean_phonon_energy_meV": null, "huang_rhys_factor": null, "classical_barrier_to_nonradiative_capture_eV": null, "emission_peak_if_radiative_eV": null, "emission_width_at_300_K_eV": null}}, "structure": {"cell": {"a": 9.12}, "sites": [["Y", "8a", 0.0281, 0.0281, 0.0281], ["C", "12b", 0.3371, 0, 0.25], ["O", "12b", 0.4778, 0, 0.25], ["O", "24c", 0.0032, 0.3723, 0.2694]], "relaxed_in": "r²SCAN", "starting_structure": "a guess, made by putting other elements into another crystal's structure, and relaxing or resizing it with learned potentials"}, "ground_state": {"method": "r²SCAN", "program": "our DFT code", "energy_above_hull_meV_per_atom": 0, "magnetic_order": "none"}, "notes_on_the_results": {"notes": ["Charges from +3 to −1 were calculated, in a supercell of 112 atoms whose images lie 12.9 Å apart. There, at one mean-value k-point, away from Γ, VASP relaxed 19 defect structures with PBEsol, and then, with r²SCAN, the best at each charge that the defect held. A relaxation stops, often at its first step in the second functional, once it is predicted to gain under 4 meV more in the first or 8 meV in the second, and that gain is counted. One that runs out of steps may have up to 50 meV left. The size correction (after Kumagai and Oba) uses a static permittivity of 7.4. Of two sites it is on the one that is lowest at a charge of −1, by 0.03 eV in PBEsol. Its other charges were started only there, and on another site its levels may differ.", "Aligned by the mean electrostatic potential, HSE06's valence-band top lies 0.86 eV below r²SCAN's, and its conduction-band bottom 0.44 eV above r²SCAN's, whose gap is 6.43 eV with the supercell's settings. Unless it is said below, a deep level stays put while those edges move, so its depth changes by that edge's shift.", "The formation energies and levels are from single points in our DFT code with r²SCAN, at the same k-point, on the structures that VASP relaxed: the perfect cell's and the defect's at charges of +3, +2, +1, 0 and −1. The elements' energies are our DFT code's too, as the chemical potentials are. The structures, the spins, the orbitals that decide which states count and the relaxation that follows a capture are VASP's. So are r²SCAN's own gap and band edges above, and the energy by which the perfect crystal traps a carrier, which therefore compares only roughly with the energies here.", "At a charge of −1, it has 1 C at 1.27 Å, where O had 1 C at 1.28 Å. At a charge of 0, with one unpaired electron and 71% of the atoms' spin on one N, it has 1 C at 1.30 Å, where O had 1 C at 1.28 Å, and lies 0.5 Å off the site. At a charge of +1, it has 1 C at 1.34 Å and 1 O at 1.49 Å, where O had 1 C at 1.28 Å, and lies 0.9 Å off the site, and 2 O atoms have moved 0.7 to 1.0 Å off their sites. At a charge of +2, with one unpaired electron and 64% of the atoms' spin on one N, it has 1 O at 1.37 Å and 1 C at 1.43 Å, where O had 1 C at 1.28 Å, and lies 0.9 Å off the site, and one O atom has moved 1.4 Å off its site. At a charge of +3, it has 2 O at 1.42 to 1.51 Å and 1 C at 1.54 Å, where O had 1 C at 1.28 Å, and lies 1.4 Å off the site, and 2 O atoms have moved 1.1 Å towards the defect's site.", "At a charge of 0 the defect can capture an electron from the conduction-band bottom, which frees 4.53 eV. The energy that the atoms then give to phonons is too sensitive to the small forces that were left on the initial structure, so it isn't given, and nor is what follows from it. Any error in HSE06's gap passes into these energies. The electron is taken from its band's edge, though by this method it first traps itself in this crystal, by 1.74 eV, which would lower the zero-phonon line by as much.", "N₂ and O₂ are taken as no richer than at 1000 K and 1 bar, and all else is at 0 K. With the Fermi level near enough to the valence-band top, or less than 0.98 eV below the conduction-band bottom, its energy is below zero, so it would form until it had pushed the Fermi level back.", "The size correction reaches 1.8 eV, so the energy at a charge of +3 is less sure. By this method, the last hole at a charge of +3 is bound hardly more deeply, if at all, than one that traps itself in the perfect crystal, which gains 1.45 eV with its self-interaction avoided. So it may belong or pass to the host, and that charge may not be stable. Only the nearest neighbours are listed, so longer bonds may be left out. HSE06 often makes so wide a gap too narrow, by a few tenths of an eV or, in the widest, by over 2 eV, so levels may lie further from one edge or both than is given, and one just inside the true gap may be missed. The edges' error also passes into the formation energies of charged states, and of those with a shallow or localised carrier.", "With two or more holes, this defect may have a lower structure than the search found, since the atoms around it can then bond or move in more ways than were tried. So the values that this is likeliest to change aren't given, and the others are for the structures that were found."]}, "run_times": {"this_property": ["Our DFT code, r²SCAN single point (28 atoms, 3×3×3 k-mesh): 11 s on 4 vCPUs (AMD EPYC).", "Our DFT code, HSE06 single point with band energies (28 atoms, 3×3×3 k-mesh, bands at 3 k-points): 75 s on 16 vCPUs (AMD EPYC).", "Our DFT code, r²SCAN single point with band energies (28 atoms, 4×4×4 k-mesh, bands at 4 k-points): 17 s on 4 vCPUs (AMD EPYC).", "Our DFT code, r²SCAN DFPT Γ-point phonons, permittivity and Born charges with their ground state (28 atoms, 3×3×3 k-mesh, further k-points of its own for the field's response): 43 s on 16 vCPUs (AMD EPYC).", "pydefect, finite-size charge corrections, 24 runs: 2 to 3 s each on 4 vCPUs, summing to 51 s.", "Our DFT code, r²SCAN single point, 6 runs (112 atoms, 1 k-point): from 32 s (charged cell) to 2.3 min (spin-polarised, charged cell) on 4 vCPUs (Intel Xeon), summing to 5.8 min.", "Its runs, timed or not, include those on the perfect crystal, and any on an element, but not those behind its hull of competing phases."]}}